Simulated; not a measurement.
{"formula": "Ba2CaWO6", "space_group": "R-3", "property": "band gap under pressure", "method": {"name": "r²SCAN, from cells of slightly less and more volume with the shape and atoms relaxed, at 0 K", "program": "dft", "known_error": "In our tests of r²SCAN on nine mostly stiff crystals without moments, the gap's dE/d ln V was on average 1.0 eV from the measured one and its dE/dP 7 meV per GPa, though a soft crystal's error per GPa can be many times that."}, "notes": ["The slopes leave out spin–orbit coupling, which can change them.", "The remaining notes are on the crystal's structure and ground state.", "In a wide-gap oxide of Ti, V, Nb, Ta, Mo or W, the gap in r²SCAN is typically 0 to 15% below the measured edge of absorption, by our tests."], "caution": "Some of these results are doubtful; see the notes after them.", "structure": {"cell": {"a": 5.952, "c": 14.505}, "sites": [["Ba", "6c", 0, 0, 0.2502], ["Ca", "3a", 0, 0, 0], ["W", "3b", 0, 0, 0.5], ["O", "18f", 0.03, 0.4844, 0.2432]], "relaxed_in": "r²SCAN", "starting_structure": "a calculated one from the Alexandria database"}, "values": {"gap_slope_with_pressure_meV_per_GPa": 13.4, "gap_slope_with_log_volume_eV": -1.67, "least_direct_gap_slope_with_log_volume_eV": -1.67, "hydrostatic_bulk_modulus_GPa": 124}, "ground_state": {"method": "r²SCAN", "program": "dft", "energy_above_hull_meV_per_atom": 0, "band_gap_eV": 3.36, "band_gap_with_spin_orbit_eV": 3.34, "magnetic_order": "none"}, "notes_on_the_results": {"notes": ["With 2% less and more volume (steps of 0.02 in ln V), and the shape and atoms relaxed, the pressure changes by +2.60 and −2.36 GPa, which is a bulk modulus of 124 GPa. Each 1% of volume changes a by 0.32% and c by 0.36%.", "The r²SCAN gap changes by +34 meV when squeezed and by −33 meV when stretched, so dE/d ln V is −1.67 eV and dE/dP is 13.4 meV per GPa.", "The gap stays direct, so the least direct gap has nearly the same slope.", "Its elastic constants didn't settle whether the structure is mechanically stable, and these results are for it with its symmetry kept."]}, "run_times": {"this_property": ["r²SCAN relaxation in a fixed cell, 5 runs (10 atoms, 7×7×7 k-mesh): from 4 s to 10 s (both of those: 2 steps) on 16 vCPUs, summing to 34 s.", "r²SCAN single point with band energies, 3 runs (10 atoms, 4×4×4 k-mesh, bands at 44 k-points): 7 to 14 s each on 4 vCPUs (Intel Xeon), summing to 34 s.", "Together these used 11 vCPU-minutes."]}}